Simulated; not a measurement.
{"step": "CCHCHCO* → CCCHCO* + H*", "face": "Mo(110)", "about": "Part of a network of reactions for the thermal atomic layer deposition of Mo on itself. The slab was cut from the crystal at rev-vdW-DF2's lattice (a = 3.149 Å), and is 6.7 Å thick, with its lowest 50% of atoms held. In rev-vdW-DF2's tests of this slab with Cl, CO and an adatom, a finer k-mesh than the energies' moved an energy of adsorption by up to 0.03 eV (1.5%), a wider cell (where the site was the same) by 0.02 eV (0.8%), and more held layers by 0.02 eV (0.9%), where the percentages are of those energies' mean size. ", "method": "Plane-wave PAW DFT in our DFT code. rev-vdW-DF2 made the structures and vibrations, from starts that learned potentials proposed, and r²SCAN+rVV10, optB88-vdW and RPBE are single points on those structures. optB88-vdW is close kin to rev-vdW-DF2, so their agreement shows little, and RPBE has no dispersion, so it binds large fragments too weakly. A star marks what is adsorbed. Each fragment is alone in its cell on a clean face, where a film that grows is crowded and rough. Energies are electronic, with no zero-point energy unless they say so. The slab is Mo64, with its lowest 32 atoms held, in a cell of 1.12 nm² by 22.5 Å, with a dipole correction. Its k-mesh is 2×2 shifted for structures and 3×3 for energies, which are extrapolated from a Gaussian smearing of 0.2 eV. Each energy had a search for lower electronic states. rev-vdW-DF2's also tested for a magnet, and the other methods have spin only where it found one. Wavenumbers are with the slab held still, so by the reduced mass the stretch of a bond to one of its atoms is too low, by up to about half where that atom is much the lighter. Reactants and products are each at their lowest found, and apart, from runs that aren't among those timed here. Atoms count as bonded within 1.22 times the sum of their covalent radii plus 0.1 Å, and hollows of different stacking aren't told apart.", "search": "The learned potential PET-MAD began 18 scans and 40 guesses with the bonds half made, and refined the lowest, which it also tried at 24 other places. Another learned potential climbed from 32 copies of the lowest tops. DFT tried 3 of the lowest paths, and a lower one may exist. Moves between sites and conformers are taken to be faster than the step. One calculator jumped between all these structures, which is the likely cause of any warning on its trajectory's energy.", "known_errors": ["Against 15 barriers of small molecules on Ru, Rh, Ir and NiAl, derived from measurements (three are those of functionals that match molecular beams, one of them RPBE), the mean absolute error was 0.41 eV (46% of the mean size) in rev-vdW-DF2, 0.50 (55%) in r²SCAN+rVV10, 0.35 (39%) in optB88-vdW and 0.16 (18%) in RPBE. On average rev-vdW-DF2 put the 7 from the gas 0.56 eV (77%) too low, the 5 splittings on the surface 0.29 eV (31%) too low and the 3 recombinations 0.28 eV (22%) too high. In rev-vdW-DF2, 29 differences between them of over 0.2 eV (0.87 on average) were 58% off, and 86% had the right sign. So rev-vdW-DF2 missed our pass mark (0.2 eV and 25%, with differences under 50% off and 85% right in sign). RPBE met it. Trends between faces are barely tested. No measured case had a halogen, a precursor or a large ligand, or was on Mo or a silicide.", "A random 162 steps were searched again on PET-MAD alone, about three times as hard and from another seed. In rev-vdW-DF2 its top was over 0.1 eV lower (about 14% of a typical barrier) in 24, and that much higher in 11. Only 10 of the lower ones were converged saddles that lead to the products, and those were at most 0.5 eV lower.", "As a test of the program alone, VASP made r²SCAN+rVV10 single points on the same structures for 1099 steps of smaller fragments without spin. Its barriers differed from our DFT code's by a mean 0.004 eV (0.6% of their mean size), and by at most 0.03."], "outcome": "The top is a saddle that was converged on DFT's forces, with a negative curvature along its mode. DFT relaxations from its two sides gave the structures before and after it. Those could stop at 0.05 eV/Å, so either may be a shelf and no true minimum.", "top_above_the_reactants_eV": {"rev-vdW-DF2": 1.09, "r²SCAN+rVV10": 1.12, "optB88-vdW": 1.18, "RPBE": 1.17, "range": "0.09 eV, 8% of their mean size (0.09 eV without RPBE)"}, "reaction_energy_eV": {"rev-vdW-DF2": 0.06, "r²SCAN+rVV10": 0.01, "optB88-vdW": 0.13, "RPBE": 0.1, "range": "0.12 eV, of values near zero (0.12 eV without RPBE)", "signs": "too near zero to tell"}, "rates": {"about": "By transition-state theory, at kT/h over the highest in free energy of the top and the two sides, with no tunnelling, diffusion or count of equivalent paths. Where two fragments meet, a constant is per site, and is to be multiplied by both coverages. The adsorbate's atoms vibrate harmonically on a rigid slab, with imaginary modes and those under 50 cm⁻¹ raised to that, which understates the entropy of what is loosely bound.", "°C": [200, 300, 400], "forward": {"rev-vdW-DF2_zero_point_change_to_the_top_eV": -0.19, "rev-vdW-DF2_prefactor_over_the_top_at_300_°C_per_s": "1.2e+13", "log10_rate_constant_per_s": {"rev-vdW-DF2": [3.5, 5.2, 6.5], "r²SCAN+rVV10": [3.1, 4.9, 6.2], "optB88-vdW": [2.5, 4.4, 5.8], "RPBE": [2.6, 4.5, 5.8], "range": [1.0, 0.8, 0.7], "range_without_RPBE": [1.0, 0.8, 0.7]}}, "backward": {"rev-vdW-DF2_zero_point_change_to_the_top_eV": -0.03, "rev-vdW-DF2_prefactor_over_the_top_at_300_°C_per_s": "9.1e+12", "log10_rate_constant_per_s": {"rev-vdW-DF2": [2.3, 4.2, 5.5], "r²SCAN+rVV10": [1.4, 3.5, 4.9], "optB88-vdW": [2.1, 4.0, 5.4], "RPBE": [1.8, 3.8, 5.2], "range": [0.9, 0.7, 0.6], "range_without_RPBE": [0.9, 0.7, 0.6]}}}, "in_rev-vdW-DF2": {"apart": {"CCHCHCO*": "C to 4 Mo; C to 1 Mo (×2); C to 3 Mo; O to 2 Mo", "CCCHCO*": "C to 3 Mo (×3); C to 1 Mo; O to 2 Mo", "H*": "H to 3 Mo"}, "along_the_path": {"before": {"eV_against_the_top_on_the_structures_mesh": -1.0, "parting_C2–H3_Å": 1.1, "bonded": "C to 3 Mo (×2); C to 1 Mo (×2); O to 2 Mo"}, "top": {"eV_against_the_top_on_the_structures_mesh": 0.0, "parting_C2–H3_Å": 1.53, "bonded": "C to 3 Mo (×2); H to 1 Mo; C to 1 Mo; C to 2 Mo; O to 2 Mo"}, "after": {"eV_against_the_top_on_the_structures_mesh": -1.03, "parting_C2–H3_Å": 3.32, "bonded": "C to 3 Mo (×3); H to 3 Mo; C to 1 Mo; O to 2 Mo"}}, "at_the_top": {"bonds_to_the_slab_Å": {"C1–Mo(s)": [2.04, 2.18, 2.21], "C2–Mo(s)": [2.19, 2.37, 2.67], "H3–Mo(s)": [1.84], "C4–Mo(s)": [2.29], "C6–Mo(s)": [2.18, 2.24], "O7–Mo(s)": [2.19, 2.22]}, "own_bonds_Å": {"C1–C2": 1.39, "C2–C4": 1.45, "C4–H5": 1.09, "C4–C6": 1.42, "C6–O7": 1.36}, "bader_charge_e": -2.24, "bader_charges_e": {"C1": -0.74, "C2": -0.36, "H3": -0.16, "C4": -0.08, "H5": 0.08, "C6": 0.07, "O7": -1.07}, "work_function_eV": {"clean": 4.84, "with_it": 4.77}, "d_band_centre_of_the_bonded_atoms_when_clean_eV": -0.21, "largest_move_of_a_slab_atom_Å": 0.17, "wavenumbers_cm-1": "999i 181 231 278 339 360 378 412 421 496 546 609 687 732 937 979 1184 1333 1369 1560 3056", "structure_Å": "C1 0.00 0.00 1.36; C2 1.27 -0.45 1.69; H3 2.43 0.55 1.62; C4 1.91 -1.65 2.20; H5 2.72 -1.62 2.93; C6 1.47 -2.85 1.59; O7 1.94 -4.10 1.83; Mo(s) -0.45 -1.68 0.05; Mo(s) -1.31 0.94 0.10; Mo(s) 1.50 1.06 0.12; Mo(s) 2.42 -1.62 -0.03; Mo(s) 0.53 -4.16 0.12; Mo(s) 3.31 -4.28 0.13"}}, "run_times": ["a search for a fragment's poses with the learned potential PET-MAD (71 atoms): 295 s on 16 vCPUs (AMD EPYC).", "a search for a step's saddles with the learned potential PET-MAD (71 atoms): 416 s on 16 vCPUs (AMD EPYC).", "rev-vdW-DF2 search for a saddle and its ends in our DFT code, with the learned potential PET-MAD choosing the steps (71 atoms): 1,161 s on 16 vCPUs (AMD EPYC).", "rev-vdW-DF2 relaxation of a slab in our DFT code (64 atoms): 29 s on 16 vCPUs (AMD EPYC).", "rev-vdW-DF2 single point on a slab in our DFT code, with a search for lower electronic states, 3 runs (64 to 71 atoms): 19 to 361 s each on 16 vCPUs (AMD EPYC).", "r²SCAN+rVV10 single point on a slab in our DFT code, with a search for lower electronic states, 2 runs (64 to 71 atoms): 123 to 229 s each on 16 vCPUs (AMD EPYC).", "optB88-vdW single point on a slab in our DFT code, with a search for lower electronic states, 2 runs (64 to 71 atoms): 37 to 78 s each on 16 vCPUs (AMD EPYC).", "RPBE single point on a slab in our DFT code, with a search for lower electronic states, 2 runs (64 to 71 atoms): 32 to 54 s each on 16 vCPUs (AMD EPYC).", "searches for saddles and their ends with a learned potential, and not DFT (71 atoms): 18 s on one shared H100.", "rev-vdW-DF2 force constants of an adsorbate by finite differences in our DFT code, 2 runs (71 atoms): 341 to 346 s each on 16 vCPUs (AMD EPYC)."]}